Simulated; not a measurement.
{"formula": "C9H8O2S", "space_group": "P2_1", "property": "refractive index and optical absorption", "method": {"name": "r²SCAN+rVV10 by independent particles, moved to HSE06's gap, without excitons, local fields, phonons or spin–orbit coupling", "program": "dft", "known_error": "In our tests on three crystals of molecules or rare-gas atoms the refractive index was 6 to 9% too high, partly because their relaxed cells are denser than the measured ones."}, "notes": ["Local fields, which are strong in a molecule or a molecular ion, would lower the index most along its bonds, and can halve the birefringence, though they hardly changed a carbonate's.", "The onsets rest on HSE06's gap, which is too narrow in such crystals, and leave out excitons, which lower a real edge and so take back much of that error, or reverse it. In our two tests, that gap lay 0.3 and 0.4 eV above the measured edge of absorption.", "Coordinates of k are in the reciprocal axes of the conventional cell.", "The remaining notes are on the crystal's structure and ground state.", "In a crystal of molecules, the gap in r²SCAN+rVV10 was typically 35 to 45% narrower than by G₀W₀ in our tests."], "structure": {"cell": {"a": 5.947, "b": 9.203, "c": 7.728, "beta": 108.58}, "sites": [["C", "2a", 0.0356, 0, 0.4929], ["C", "2a", 0.0626, 0.7053, 0.1723], ["C", "2a", 0.1102, 0.1794, 0.2881], ["C", "2a", 0.1218, 0.6552, 0.8307], ["C", "2a", 0.1865, 0.0987, 0.4504], ["C", "2a", 0.1931, 0.4787, 0.6253], ["C", "2a", 0.2648, 0.283, 0.2508], ["C", "2a", 0.2714, 0.5558, 0.7881], ["C", "2a", 0.3977, 0.3716, 0.2215], ["H", "2a", 0.0778, 0.588, 0.1908], ["H", "2a", 0.0966, 0.9398, 0.62], ["H", "2a", 0.1214, 0.2374, 0.8922], ["H", "2a", 0.139, 0.7622, 0.3017], ["H", "2a", 0.3107, 0.4014, 0.5925], ["H", "2a", 0.3638, 0.1168, 0.5434], ["H", "2a", 0.4494, 0.54, 0.8808], ["H", "2a", 0.5075, 0.4513, 0.1879], ["O", "2a", 0.2045, 0.9093, 0.9926], ["O", "2a", 0.4765, 0.7051, 0.1268], ["S", "2a", 0.2369, 0.7559, 0.0362]], "relaxed_in": "r²SCAN+rVV10", "starting_structure": "a measured one from the Crystallography Open Database"}, "values": {"refractive_index_at_long_wavelengths": 1.8, "electronic_permittivity": 3.25, "refractive_index_at_589_nm": 1.86, "refractive_index_at_589_nm_by_polarisation": {"nearly perpendicular to the ab plane": 1.79, "along b": 1.86, "at 9° from a": 1.92}, "birefringence_at_long_wavelengths": 0.104, "birefringence_at_589_nm": 0.124, "abbe_number": 19, "onset_of_direct_absorption_at_1_per_μm_eV": 4.35, "onset_above_band_gap_eV": 0.07, "onset_of_direct_absorption_at_10_per_μm_eV": 4.45, "direct_absorption_at_589_nm_per_μm": 0, "efficiency_of_an_ideal_solar_cell_0.5_μm_thick_by_direct_absorption_percent": 0.0}, "ground_state": {"method": "r²SCAN+rVV10", "program": "dft", "energy_above_hull_meV_per_atom": 309, "magnetic_order": "none"}, "notes_on_the_results": {"notes": ["Every transition is moved up by 0.74 eV, which makes the least direct gap 4.34 eV, as in HSE06. The band gap in HSE06 is 4.28 eV, and without phonons nothing is absorbed between the two.", "The transition across r²SCAN+rVV10's least direct gap, at the zone-boundary point k = (0.5, 0, −0.5), is weak: its Kane energy 2|p|²/m is 0.27 eV, as a mean over polarisations. The first transition at that point whose mean Kane energy is 1 eV or more lies 0.11 eV higher.", "Some polarisation reaches 1 per μm at 4.34 eV, and at 4.53 eV all of them do, a spread of 0.19 eV. The first polarisation lies along b and the last perpendicular to the ab plane, 90° apart.", "Up to 11 eV, the mean ε₂, smoothed by 0.1 eV, has peaks of 6.1 at 4.6 eV, 4.8 at 5.3 eV, 2.4 at 6.0 eV and 2.4 at 7.8 eV.", "The remaining notes are on the crystal's structure and ground state.", "Its volume ends 8% smaller than in the measured structure from which it began. The calculation leaves out thermal and zero-point expansion."]}, "run_times": {"this_property": ["HSE06 single point with band energies (40 atoms, 12 k-points, bands at 6 k-points): 23 s on 16 vCPUs (Intel Xeon).", "r²SCAN+rVV10 single point with independent-particle optics (40 atoms, 48 k-points, 24-point k-mesh for the optics, 159 bands, k·p interpolation between the k-points): 53 s on 16 vCPUs (Intel Xeon).", "r²SCAN+rVV10 single point with independent-particle optics (40 atoms, 48 k-points, 1 k-point for the optics, 61 empty bands): 30 s on 16 vCPUs (AMD EPYC).", "Together these used 28 vCPU-minutes."]}}